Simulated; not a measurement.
{"formula": "Y2Co12B7", "space_group": "P-6", "property": "magnetic ground state among collinear orders", "method": {"name": "r²SCAN", "program": "dft", "known_error": "On metals of V to Ni other than oxides and halides in our tests, it told rightly whether a magnet has a net moment or is an antiferromagnet in 82 of 96, made strong magnets' net moments 14% too large on average, and gave moments to 13 of 22 that have no magnetic order. Its competing phases and elements may have used any of our builds. Put on one zero, their energies agreed within 0.13 meV per atom in nine of ten, but about one magnetic run in fifty ended in another state."}, "notes": ["The moments are spins alone, and a site's is that within a sphere whose radius is about 0.4 of its atom's shortest bond.", "A label such as Co3 counts that element's sites, in the structure's order.", "Moments that are too large can reverse the polarisation's sign, as they do in iron.", "r²SCAN puts the magnetic metals Cr, Fe and Co too low in energy beside many of their compounds, so one that has been made can seem unstable, most of all where that element is among its competing phases.", "In our tests r²SCAN made most magnetic metals' net moments too large, a few by over half. A weak moment can be several times too large, and even a large one may not be real."], "caution": "Some of these results are doubtful; see the notes after them.", "values": {"magnetic_order": "ferromagnetic", "kind_of_order_is_decided_in_this_method": false, "net_moment_μB_per_formula_unit": 2.07, "magnetisation_T": 0.12, "site_moments_μB": {"Co3": -0.05, "Co4": 0.89}, "spin_polarisation_at_fermi_level_percent": -31, "list_of_orders": [{"order": "parallel spins", "energy_meV_per_magnetic_atom": 0}, {"order": "spins opposed in none of the Co3–Co3 pairs at 3.38 Å and all of the Co3–Co4 pairs at 3.72 Å", "energy_meV_per_magnetic_atom": 0.3}, {"order": "spins opposed in all of the Co3–Co3 pairs at 3.38 Å and 2/3 of the Co3–Co4 pairs at 3.72 Å (0.2 to 0.9 μB on Co)", "energy_meV_per_magnetic_atom": 9.0}]}, "structure": {"cell": {"a": 8.396, "c": 3.381}, "sites": [["Y", "1a", 0, 0, 0], ["Y", "1d", "1/3", "2/3", 0.5], ["Co", "3j", 0.0898, 0.3875, 0], ["Co", "3j", 0.3965, 0.2179, 0], ["Co", "3k", 0.055, 0.7652, 0.5], ["Co", "3k", 0.55, 0.1236, 0.5], ["B", "1e", "2/3", "1/3", 0], ["B", "3j", 0.0709, 0.6337, 0], ["B", "3k", 0.2784, 0.0482, 0.5]], "relaxed_in": "r²SCAN", "starting_structure": "a calculated one from the Alexandria database"}, "ground_state": {"method": "r²SCAN", "program": "dft", "energy_above_hull_meV_per_atom": 146}, "notes_on_the_results": {"notes": ["By their coarse meshes of k-points, the list's energies can be several meV off.", "The polarisation is averaged over about 0.1 eV, and is negative since it favours the minority spin.", "The magnetic order is undecided, since the lowest states are too close to rank with confidence. One of them has opposed spins and no net moment, and the values are for another.", "No state is clearly lower than this one, of those found from nine collinear starts. The list's distances and energies, per magnetic atom, are from rougher runs with fewer k-points, on the structure relaxed from parallel spins. With the full k-points, and relaxed only where that promised a gain, the best other state lies 0.4 meV per magnetic atom lower. That is so slight that parallel spins are shown by convention. The list leaves out further states, from +16.9 up. The atoms that count as magnetic here are 1/4 of the Co."]}}